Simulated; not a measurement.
{"formula": "ScZr2Pt9", "space_group": "P4/mmm", "property": "optical response and colour of a metal", "method": {"name": "r²SCAN", "program": "dft", "known_error": "In our tests on 21 metals, its reflectance near 633 nm missed the measured one by 4 percentage points in the median, but by 19 to 28 in copper, TiN and AuAl₂, and in an earlier test by 38 in VN."}, "notes": ["The spectrum is that of independent particles, without local fields or spin–orbit coupling. The free electrons' damping isn't calculated, but taken as 0.1 eV. The transitions between bands are smeared by 0.1 eV, and their lifetimes, which would smooth peaks and dips, are left out.", "A reflectance is a flat surface's at normal incidence, and the colour is that of its mirror reflection in daylight. They and ε are means over polarisations. The film is free-standing and has that mean ε, and the sunlight is AM1.5G. The sphere is far smaller than the wavelength, and a value for a range is a mean over photon energy.", "The lowest plasmon is taken as the first energy at which ε₁ rises through zero with an ε₂ under 2, or under 5 if that zero is sharp. The strongest peak of energy loss can lie far higher. Over 8 eV ε₁ often grazes zero, so the plasmon can be many eV wide, and another zero could have counted. Its energy hasn't been tested against measurement."], "values": {"unscreened_plasma_energy_of_free_electrons_eV": 3.4, "least_unscreened_plasma_energy_over_polarisations_eV": 3.32, "polarisation_of_plasmon_and_onset": "none, as they are those of the mean ε", "lowest_plasmon_eV": 12.61, "interband_onset_eV": null, "reflectance_percent": {"450 nm": 61, "550 nm": 56, "633 nm": 58, "650 nm": 59}, "permittivity_at_633_nm": {"ε1": 14, "ε2": 35}, "interband_ε2": {"0.5 eV": 9.3, "0.75 eV": 18, "1 eV": 13, "1.25 eV": 16, "1.5 eV": 23, "2 eV": 33, "3 eV": 32, "5 eV": 9.4}, "colour_CIELAB": {"L*": 80, "a*": 2, "b*": -4, "C*": 5}, "sunlight_absorbed_by_an_opaque_piece_percent": 45, "daylight_through_a_10_nm_film_percent": 13, "width_of_hyperbolic_range_eV": 0.0, "absorption_of_a_small_sphere_in_water_um2_per_um3": {"400 to 700 nm": 6.7, "700 to 1350 nm": 2.0}, "mean_interband_ε2_from_800_to_2500_nm": 16}, "structure": {"cell": {"a": 4.008, "c": 12.017}, "sites": [["Sc", "1a", 0, 0, 0], ["Zr", "2g", 0, 0, 0.3303], ["Pt", "1c", 0.5, 0.5, 0], ["Pt", "2e", 0, 0.5, 0.5], ["Pt", "2h", 0.5, 0.5, 0.3333], ["Pt", "4i", 0, 0.5, 0.1663]], "relaxed_in": "r²SCAN", "starting_structure": "a calculated one from the Alexandria database"}, "ground_state": {"method": "r²SCAN", "program": "dft", "energy_above_hull_meV_per_atom": 0, "magnetic_order": "none"}, "notes_on_the_results": {"notes": ["The free electrons' plasma energy is 3.40 eV (3.4 across c and 3.3 along c). The mean ε₁ first rises through zero at 0.54 eV, but with an ε₂ of 17 that is too damped to count as a plasmon. The lowest zero that is sharp, or has little loss, is the plasmon at 12.61 eV.", "Up to 8 eV, the mean ε₂ of the transitions between bands has local peaks of 38 at 1.8 eV, 37 at 2.7 eV and 21 at 4.2 eV. It is already over 1 at 0.3 eV, the lowest energy that is looked at, so no onset is given. A clear window, in which it stays under 1 just above the plasmon, is looked for only where the plasmon lies under 5 eV.", "The absorption of a small sphere of it in water has no strong, clear peak between 0.5 and 5 eV, but rises to 50 μm² per μm³ by 5 eV. The sphere's plasmon needs ε₁ near −3.5 and a small ε₂.", "From 3.77 eV to 3.86 eV, ε₁ is negative for one polarisation and positive for another, and that is the widest of several such stretches. But to count as hyperbolic it has to be larger in size than ε₂ in both, and no such range is 0.05 eV wide. Within that stretch it comes nearest at 3.81 eV, where ε is −0.80 + 16i across c and 0.79 + 16i along c."]}, "run_times": {"this_property": ["r²SCAN single point with independent-particle optics (12 atoms, 324 k-points, 162-point k-mesh for the optics, 218 bands, k·p interpolation between the k-points): 4.5 min on 4 vCPUs (Intel Xeon)."]}}